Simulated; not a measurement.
{"formula": "Zr2Pt2InSb", "space_group": "I-42d", "property": "phonon spectrum", "method": {"name": "harmonic phonons by finite displacements in r²SCAN", "program": "The DFT code for the forces and phonopy 4.13 for the interpolation, with our own scripts for the force constants and sums", "known_error": "In our tests of r²SCAN on insulators without moments, the highest optical frequency at Γ, without any longitudinal shift, was typically 1.3% from the measured one (91 crystals) and the entropy at 298 K 1.2% (62), with nine in ten within about 6 and 4%, but one soft polar mode was 30% too low."}, "notes": ["The force constants are from frozen waves at 4 distinct wavevectors, on a superlattice that is at least 12 Å across.", "The LO–TO splitting is from Born charges and ε∞ found by perturbation theory with r²SCAN.", "The sums over the modes are given whether or not the crystal survives to each temperature, and leave out anharmonicity and thermal expansion.", "An instability between the calculated wavevectors could be missed, as could a weak one to a uniform strain.", "The Debye temperature is that of a Debye spectrum with the same mean frequency, and can lie far from the usual one, which rests on the sound waves.", "The dispersion's lines are in the reciprocal axes of the conventional cell, and run from Γ up to the wave that doubles the primitive cell. A point with * is interpolated, which is least sure for the lowest branches, and can make a real mode imaginary. At ζ = 0 the longitudinal modes have their shift for that direction.", "Wavevectors q are in the reciprocal axes of the conventional cell.", "The values leave out spin–orbit coupling.", "The remaining notes are on the crystal's structure and ground state.", "In an intermetallic compound, boride, carbide or silicide of a transition metal, the gap in r²SCAN can be too wide as well as too narrow.", "With spin–orbit coupling a gap in r²SCAN is usually too narrow, so it needn't be nearer the real one than the gap without."], "values": {"has_imaginary_modes": false, "highest_frequency_cm-1": 223, "optical_frequencies_at_gamma_cm-1": [96, 96, 98, 98, 108, 109, 113, 113, 114, 117, 117, 126, 126, 134, 134, 138, 162, 162, 162, 167, 167, 187, 187, 189, 190, 190, 207, 207, 211, 211, 219, 223, 223], "frequencies_at_zone_boundary_cm-1": {"q = (0, 0, 1)": [62, 62, 62, 62, 96, 96, 97, 97, 103, 103, 113, 113, 132, 132, 132, 132, 138, 138, 147, 147, 151, 151, 152, 152, 199, 199, 200, 200, 205, 205, 209, 209, 210, 210, 220, 220], "q = (1/2, 0, 1/2)": [65, 67, 70, 70, 89, 92, 99, 102, 108, 110, 115, 120, 121, 122, 138, 142, 143, 144, 154, 154, 157, 158, 165, 169, 188, 188, 191, 191, 199, 200, 202, 206, 210, 212, 220, 221], "q = (1/2, 1/2, 0)": [76, 76, 80, 80, 81, 81, 85, 85, 115, 115, 127, 127, 135, 135, 152, 152, 155, 155, 156, 156, 160, 160, 165, 165, 186, 186, 187, 187, 188, 188, 198, 198, 213, 213, 216, 216]}, "dispersion_cm-1": {"(ζ, 0, 0)": {"ζ = 0": [0, 0, 0, 96, 96, 98, 98, 108, 109, 113, 113, 114, 117, 117, 126, 126, 134, 134, 137, 162, 162, 167, 167, 168, 187, 189, 190, 190, 202, 207, 207, 211, 211, 219, 223, 223], "ζ = 1/2*": [62, 63, 77, 78, 85, 86, 98, 103, 108, 112, 113, 117, 121, 128, 135, 136, 146, 151, 152, 155, 155, 163, 164, 169, 186, 186, 190, 197, 197, 201, 201, 206, 209, 216, 216, 222], "ζ = 1": [62, 62, 62, 62, 96, 96, 97, 97, 103, 103, 113, 113, 132, 132, 132, 132, 138, 138, 147, 147, 151, 151, 152, 152, 199, 199, 200, 200, 205, 205, 209, 209, 210, 210, 220, 220]}, "(ζ, ζ, 0)": {"ζ = 0": [0, 0, 0, 96, 96, 98, 98, 108, 109, 113, 113, 114, 117, 117, 126, 126, 134, 134, 137, 162, 162, 167, 167, 168, 187, 189, 190, 190, 202, 207, 207, 211, 211, 219, 223, 223], "ζ = 1/4*": [42, 47, 81, 87, 87, 93, 94, 96, 104, 115, 116, 120, 124, 128, 129, 138, 145, 146, 154, 155, 163, 164, 166, 166, 184, 189, 190, 195, 199, 200, 202, 204, 206, 218, 218, 221], "ζ = 1/2": [76, 76, 80, 80, 81, 81, 85, 85, 115, 115, 127, 127, 135, 135, 152, 152, 155, 155, 156, 156, 160, 160, 165, 165, 186, 186, 187, 187, 188, 188, 198, 198, 213, 213, 216, 216]}, "(0, 0, ζ)": {"ζ = 0": [0, 0, 0, 96, 96, 98, 98, 108, 109, 113, 113, 114, 117, 117, 126, 126, 134, 134, 137, 162, 162, 165, 167, 170, 187, 187, 190, 190, 203, 207, 207, 211, 211, 219, 223, 223], "ζ = 1/2*": [33, 33, 58, 85, 85, 97, 97, 102, 102, 113, 113, 122, 125, 126, 129, 129, 132, 141, 141, 150, 151, 159, 159, 163, 191, 191, 201, 202, 203, 206, 206, 210, 210, 214, 221, 221], "ζ = 1": [62, 62, 62, 62, 96, 96, 97, 97, 103, 103, 113, 113, 132, 132, 132, 132, 138, 138, 147, 147, 151, 151, 152, 152, 199, 199, 200, 200, 205, 205, 209, 209, 210, 210, 220, 220]}}, "density_of_states": {"bin_width_cm-1": 20, "percent_of_modes": [0, 1, 2, 6, 13, 9, 12, 15, 8, 15, 16, 2]}, "mean_frequency_cm-1": 147, "mean_frequency_by_element_cm-1": {"Zr": 180, "Pt": 118, "In": 141, "Sb": 146}, "debye_temperature_of_the_mean_frequency_K": 282, "widest_gap_cm-1": 13, "branch_groups": [{"branches": 24, "range_cm-1": [0, 170], "kinetic_energy_percent": {"Pt": 45, "In": 21, "Sb": 21, "Zr": 14}}, {"branches": 12, "range_cm-1": [183, 223], "kinetic_energy_percent": {"Zr": 72, "Pt": 11}}], "zero_point_energy_meV_per_atom": 27.4, "vibrational_free_energy_meV_per_atom": {"50 K": 27, "100 K": 23, "200 K": 2, "298 K": -30, "600 K": -171, "1000 K": -418}, "vibrational_entropy_J_per_K_mol_atoms": {"50 K": 3.5, "100 K": 12.3, "200 K": 26.4, "298 K": 35.7, "600 K": 52.7, "1000 K": 65.4}, "isochoric_heat_capacity_J_per_K_mol_atoms": {"50 K": 7.9, "100 K": 17.2, "200 K": 22.6, "298 K": 23.8, "600 K": 24.7, "1000 K": 24.8}, "isochoric_specific_heat_at_298_K_J_per_g_K": 0.177, "mean_on_site_force_constant_N_per_m": {"Zr": 183, "Pt": 179, "In": 147, "Sb": 165}, "rms_displacement_along_one_axis_at_298_K_Å": {"Zr": 0.064, "Pt": 0.066, "In": 0.07, "Sb": 0.067}, "rms_displacement_along_one_axis_at_0_K_Å": {"Zr": 0.034, "Pt": 0.029, "In": 0.034, "Sb": 0.033}, "rms_displacement_by_axis_at_298_K_Å": {"Zr": {"c": 0.063, "perpendicular to c": 0.064}, "Pt": {"c": 0.066, "perpendicular to c": 0.066}, "In": {"c": 0.069, "perpendicular to c": 0.07}, "Sb": {"c": 0.068, "perpendicular to c": 0.066}}}, "structure": {"cell": {"a": 6.374, "c": 12.792}, "sites": [["Zr", "8c", 0, 0, 0.2454], ["Pt", "8d", 0.2548, 0.25, 0.125], ["In", "4a", 0, 0, 0], ["Sb", "4b", 0, 0, 0.5]], "relaxed_in": "r²SCAN", "starting_structure": "a calculated one from the Open Quantum Materials Database"}, "ground_state": {"method": "r²SCAN", "program": "dft", "energy_above_hull_meV_per_atom": 0, "magnetic_order": "none"}, "notes_on_the_results": {"notes": ["The optical frequencies at Γ are without the shift of the longitudinal modes, which takes none above the highest.", "The zone's boundary is listed only where a wave doubles the cell. The softest mode there has 54% of its kinetic energy on Pt, 16% on Zr, 16% on In and 14% on Sb, and moves the atoms mostly perpendicular to c."]}, "run_times": {"this_property": ["r²SCAN single point (12 atoms, 128 k-points): 24 s on 4 vCPUs (AMD EPYC).", "r²SCAN single point, 45 runs: from 13 s (12 atoms, 128 k-points) to 52 s (24 atoms, 64 k-points) on 16 vCPUs (AMD EPYC), summing to 25 min.", "r²SCAN DFPT permittivity and Born charges with their ground state (12 atoms, 5×5×5 k-mesh, further k-points of its own for the field's response): 25 s on 16 vCPUs (AMD EPYC).", "phonopy, phonon spectrum and thermal properties from given force constants (12 atoms): 2 s on 4 vCPUs (AMD EPYC).", "phonopy, phonon density of states from given force constants (12 atoms): 2 s on 4 vCPUs (AMD EPYC).", "phonopy, phonon dispersion from given force constants (12 atoms): 2 s on 4 vCPUs (AMD EPYC).", "Together these used 6.7 vCPU-hours."]}}